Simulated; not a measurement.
{"formula": "Bi2SnS4", "space_group": "Pnma", "property": "Mössbauer parameters", "of": {"nucleus": "119Sn"}, "method": {"name": "r²SCAN+rVV10", "program": "dft", "known_error": "In our tests its isomer shifts missed 27 measured ones by 0.12 mm/s on average, and its splittings were typically a quarter off, and too large for tin(II)."}, "notes": ["The parameters are for atoms at rest. Velocities are for the γ ray of 23.87 keV. The splitting has the sign of eQVzz, for the excited level's tabulated quadrupole moment Q of −132 mb (Stone, IAEA, INDC(NDS)-0833, 2021).", "The isomer shift is against CaSnO₃ or SnO₂, from the density at the nucleus by a straight line that is fitted to the measured shifts of 27 sites. How well it ranks similar crystals hasn't been tested.", "Spin–orbit coupling is left out, which can move the gradients at and beside Bi and Sn. In our tests it moved some heavy elements' by next to nothing, and Bi's in Bi₂Se₃ by over half.", "The remaining notes are on the crystal's structure and ground state.", "The ground state's band edges weren't searched for again with spin–orbit coupling, so its gap with that may be too wide. The ground state's two gaps alone don't show whether spin–orbit coupling has inverted the bands.", "Without spin–orbit coupling, the gap in r²SCAN+rVV10 of a compound of Pb, Bi or Po can be far wider than the real one, as it is in PbTe and Bi₂Te₃.", "With spin–orbit coupling a gap in r²SCAN+rVV10 is usually too narrow, unless the bands are inverted, so it needn't be nearer the real one than the gap without."], "caution": "The crystal's structure or ground state is in some doubt; see the notes after the results.", "values": {"sites": {"Sn": {"isomer_shift_mm_per_s": 3.64, "quadrupole_splitting_mm_per_s": 0.9, "Vzz_1e21_V_per_m2": -10.8, "asymmetry": 0.0, "Vzz_axis": "towards a neighbouring S"}}}, "structure": {"cell": {"a": 11.884, "b": 4.042, "c": 14.425}, "sites": [["Bi", "4c", 0.0694, 0.25, 0.1069], ["Bi", "4c", 0.0949, 0.25, 0.5977], ["Sn", "4c", 0.2345, 0.25, 0.8428], ["S", "4c", 0.0221, 0.25, 0.7872], ["S", "4c", 0.0548, 0.25, 0.4069], ["S", "4c", 0.2614, 0.25, 0.2058], ["S", "4c", 0.3441, 0.25, 0.4839]], "relaxed_in": "r²SCAN+rVV10", "starting_structure": "a guess, made by putting other elements into another crystal's structure, and relaxing or resizing it with learned potentials"}, "ground_state": {"method": "r²SCAN+rVV10", "program": "dft", "energy_above_hull_meV_per_atom": 21, "magnetic_order": "none"}, "notes_on_the_results": {"notes": ["By Löwdin's projections, Sn's valence shell holds 1.87 s and 1.66 p electrons, of which the p orbital along the axis of Vzz holds 0.61 electrons, and the two across it 0.52 each on average. These counts move charge from anions to cations, so they compare only between sites with like neighbours, and to about 0.03 electron. In our tests an imbalance of under 0.2 electron followed the gradient poorly. In a few test crystals an s electron was worth about +3.6 mm/s of shift, and a p electron −0.4.", "The remaining notes are on the crystal's structure and ground state.", "Learned potentials relaxed some other structures of this formula and put them higher, and DFT didn't calculate them, so one may still be lower."]}, "run_times": {"this_property": ["r²SCAN+rVV10 single point with electric field gradients (28 atoms, 56 k-points): 19 s on 16 vCPUs (AMD EPYC).", "r²SCAN+rVV10 single point (28 atoms, 56 k-points): 25 s on 16 vCPUs (AMD EPYC).", "Together these used 12 vCPU-minutes."]}}